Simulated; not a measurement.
{"fragment": "SiH2F", "formula": "SiH2F", "face": "hexagonal MoSi₂(10-11)", "about": "Part of a network of reactions for the thermal atomic layer deposition of MoSi2 on itself. The slab was cut from the crystal at rev-vdW-DF2's lattice (a = 4.612, c = 6.600 Å), and is 6.8 Å thick, with its lowest 45% of atoms held and Si outermost. In rev-vdW-DF2 it had the lowest surface energy, by only 0.7%, of 24 endings of 6 low-index faces that aren't polar, each in its smallest cell, at chemical potentials midway between those of the film's equilibria with its two neighbouring solids. In rev-vdW-DF2's tests of this slab with Cl, CO and an adatom, a finer k-mesh than the energies' moved an energy of adsorption by up to 0.02 eV (1.5%), a wider cell (where the site was the same) by 0.02 eV (1.3%), and more held layers by 0.03 eV (2.0%), where the percentages are of those energies' mean size. The solid MoSi2 of a cycle's reactions is the usual form, against which this one's static energy is +0.028 eV an atom in rev-vdW-DF2. The film is taken to be this form of the crystal, though it may grow in another, or be amorphous.", "method": "Plane-wave PAW DFT. rev-vdW-DF2 made the structures and vibrations, from starts that learned potentials proposed, and r²SCAN+rVV10, optB88-vdW and RPBE are single points on those structures. optB88-vdW is close kin to rev-vdW-DF2, so their agreement shows little, and RPBE has no dispersion, so it binds large fragments too weakly. A star marks what is adsorbed. Each fragment is alone in its cell on a clean face, where a film that grows is crowded and rough. Energies are electronic, with no zero-point energy unless they say so. The slab is Mo18Si42, with its lowest 27 atoms held, in a cell of 1.07 nm² by 22.5 Å, with a dipole correction. Its k-mesh is 2×2 shifted for structures and 3×3 for energies, which are extrapolated from a Gaussian smearing of 0.2 eV. Each energy had a search for lower electronic states. rev-vdW-DF2's also tested for a magnet, and the other methods have spin only where it found one. Free molecules and solids were relaxed in rev-vdW-DF2 too, in cells and meshes of their own, and each method has one cutoff for them and the slab. Atoms count as bonded within 1.22 times the sum of their covalent radii plus 0.1 Å, and hollows of different stacking aren't told apart. Wavenumbers are with the slab held still, so by the reduced mass the stretch of a bond to one of its atoms is too low, by up to about half where that atom is much the lighter.", "search": "The learned potential PET-MAD relaxed 40 starts, which were made by docking it at random sites. It then tried 16 changes to the lowest. Another learned potential relaxed 96 more starts. DFT relaxed 5 of the proposed structures.", "known_errors": ["Against 9 binding energies of H, O and small molecules on Ru, Rh and Ir, derived from measurements, the mean absolute error was 0.33 eV (29% of the mean size) in rev-vdW-DF2, 0.49 (43%) in r²SCAN+rVV10, 0.33 (29%) in optB88-vdW and 0.29 (25%) in RPBE. In rev-vdW-DF2, all of them were too strong. RPBE's error is mostly that of NH₃ and two alkanes, which it binds too weakly or not at all. In rev-vdW-DF2, 7 differences between them of over 0.2 eV (0.61 on average) were 25% off, and 100% had the right sign. So rev-vdW-DF2 missed our pass mark (0.2 eV and 25%, with differences under 50% off and 85% right in sign). Trends between faces are barely tested. No measured case had a halogen, a precursor or a large ligand, or was on Mo or a compound.", "A random 75 early fragments were searched again, about three times as hard and from another seed. In rev-vdW-DF2 that found a state over 0.1 eV lower (3% of a mean formation energy) in 6 of them, by at most 0.8 eV. The larger ones among them had had about 50 to 65 starts on PET-MAD, where later ones have 112."], "first_starts_that_became_something_else_on_PET-MAD": {"SiH2* + F*": 2, "SiHF* + H*": 2, "SiF* + 2 H*": 1, "SiH* + F* + H*": 1}, "formation_energy_eV": {"reaction": "HF(g) + SiH4(g) → SiH2F* + 1.5 H2(g)", "rev-vdW-DF2": -1.85, "r²SCAN+rVV10": -2.0, "optB88-vdW": -1.79, "RPBE": -1.06, "range": "0.94 eV, 56% of their mean size (0.21 eV without RPBE)", "signs": "agree"}, "in_rev-vdW-DF2": {"bonded": "Si to 2 Mo and 1 Si; H to 1 Mo", "bonds_to_the_slab_Å": {"Si2–Mo(s)": [2.54, 2.73], "Si2–Si(s)": [2.68], "H3–Mo(s)": [1.88]}, "own_bonds_Å": {"F1–Si2": 1.66, "Si2–H3": 1.68, "Si2–H4": 1.5}, "bader_charge_e": -0.34, "bader_charges_e": {"F1": -0.88, "Si2": 1.75, "H3": -0.58, "H4": -0.64}, "work_function_eV": {"clean": 5.07, "with_it": 5.07}, "d_band_centre_of_the_bonded_atoms_when_clean_eV": -0.19, "largest_move_of_a_slab_atom_Å": 0.94, "wavenumbers_cm-1": "94 108 175 240 293 459 683 711 827 1202 1419 2110", "structure_Å": "F1 0.00 0.00 1.61; Si2 1.03 0.91 0.69; H3 -0.06 2.18 0.53; H4 1.93 1.42 1.77; Mo(s) 1.78 0.00 -1.56; Mo(s) 0.45 2.84 -1.16; Si(s) 2.94 2.30 -0.60"}, "doubts": ["Some of these results are doubtful; see the notes after them."], "notes_on_the_results": {"doubts": ["It moves an atom of the slab by 0.94 Å, so it doesn't simply lie on the face as that was cut.", "It has a pose 0.16 eV lower in rev-vdW-DF2 that counts as broken, though its Si–H distance is only 2.20 Å, so its energy depends on where a bond is taken to end.", "In DFT 4 of its 5 starts didn't stay whole, and the lowest of those became SiH2* + F*, so this minimum may be a high and short-lived one, whose energy is no guide to how strongly the face binds it."]}, "run_times": ["a search for a fragment's poses with the learned potential PET-MAD (64 atoms): 133 s on 16 vCPUs (AMD EPYC).", "relaxations with a learned potential, and not DFT (64 atoms): 13 s on one shared H100.", "rev-vdW-DF2 relaxation of a slab, 6 runs (60 to 64 atoms): 35 to 491 s each on 16 vCPUs (AMD EPYC, Intel Xeon).", "rev-vdW-DF2 single point on a slab, with a search for lower electronic states, 3 runs (60 to 64 atoms): 17 to 202 s each on 16 vCPUs (AMD EPYC).", "r²SCAN+rVV10 single point on a slab, with a search for lower electronic states, 2 runs (60 to 64 atoms): 61 to 196 s each on 16 vCPUs (AMD EPYC, Intel Xeon).", "optB88-vdW single point on a slab, with a search for lower electronic states, 2 runs (60 to 64 atoms): 35 to 101 s each on 16 vCPUs (Intel Xeon).", "RPBE single point on a slab, with a search for lower electronic states, 2 runs (60 to 64 atoms): 34 to 51 s each on 16 vCPUs (Intel Xeon).", "rev-vdW-DF2 force constants of an adsorbate by finite differences in the DFT code (64 atoms): 568 s on 16 vCPUs (Intel Xeon)."]}